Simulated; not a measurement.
{"formula": "BaSrRh2N2", "space_group": "P-4m2", "property": "Bader charges", "method": {"name": "r²SCAN, with Bader's analysis of the density", "program": "our DFT code", "known_error": "In our tests on over 100 crystals, our DFT code's and VASP's mean charges of an element differed by 0.01 e in the median, and by about 0.3 e at most, in perchlorates, where our DFT code's match a calculation with all the electrons."}, "notes": ["A Bader charge is not an oxidation state: in a salt it's usually smaller, and in an alloy it also counts how the atoms share the space.", "Our own script averages the atoms' charges, and gives any maximum of the density on a bond between two like atoms of a non-metal or metalloid to those atoms.", "Electrons between the atoms, as in an electride, count as an atom's unless the density has a maximum there."], "values": {"mean_charges_e": {"Ba": 1.33, "Sr": 1.45, "Rh": -0.12, "N": -1.27}, "mean_basin_volumes_Å3": {"Ba": 24.6, "Sr": 17.4, "Rh": 24.4, "N": 13.0}}, "structure": {"cell": {"a": 3.781, "c": 8.177}, "sites": [["Ba", "1a", 0, 0, 0], ["Sr", "1d", 0, 0, 0.5], ["Rh", "2f", 0.5, 0.5, 0.2664], ["N", "2g", 0, 0.5, 0.2654]], "relaxed_in": "r²SCAN", "starting_structure": "a calculated one from the Open Quantum Materials Database"}, "ground_state": {"method": "r²SCAN", "program": "our DFT code", "energy_above_hull_meV_per_atom": 15, "magnetic_order": "none"}, "run_times": {"this_property": ["Our DFT code, r²SCAN single point with Bader charges (6 atoms, 726 k-points): 22 s on 4 vCPUs (AMD EPYC)."]}}